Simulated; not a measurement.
{"formula": "YbCu4Ag", "space_group": "F-43m", "property": "orbital make-up of the electronic states", "method": {"name": "r²SCAN, with Löwdin's projections of the states", "program": "our DFT code", "known_error": "In our tests on 61 crystals, our DFT code and VASP agreed within 0.05 eV on a centre and 1 point on a share nine times in ten, but another choice of orbitals often changes a share by 10 to 60% of itself, and typically moves a centre by 0.1 eV, or by 0.3 for an early metal's d and 0.7 for a metal's p."}, "notes": ["Our DFT code projects the states on free atoms' orbitals, made orthogonal by Löwdin's method, and our own script averages over energy, so counts and shares are approximate.", "A shell's centre is the mean energy of the middle 80% of its filled states, over all its element's atoms, and its marks are the means around their 10% and 90% points. Its count includes its share of the bonds, so a formally empty shell has one too.", "Energies are from the Fermi level, and states are counted down to −12 eV, or −17 for Yb 5d. A shell may have gaps between its marks, so its centre is a mean and needn't be a level. Weight in a distant band can pull a mark far out, and the centre too.", "Densities of states are of both spins, and are converged to about 5%, except beside narrow peaks and in dips. Those at the Fermi level are averaged over about 0.1 eV, so beside a steep edge they take in its tail.", "The rest of the states lies in shells that aren't named, such as most elements' outer s, or in no orbital, as between the atoms. Most metals' empty p shells aren't projected on, so their neighbours' counts and shares take in part of that weight.", "The d shell of Yb is wide enough to take in part of the neighbours' states, so its weight in the filled states and at the Fermi level can be too high.", "These states are calculated without spin–orbit coupling, which would split Yb 4f.", "The remaining notes are on the crystal's structure and ground state.", "r²SCAN binds trivalent Yb too weakly, by about 0.6 eV for each Yb atom beyond its usual error, and divalent YbCl₂ by 0.4, in our tests against measurement. It also puts Yb's filled 4f levels too high, which narrows the gap of a compound of divalent Yb or closes it."], "caution": "The crystal's structure or ground state is in some doubt; see the notes after the results.", "values": {"filled_shells": {"Yb 5d": {"electrons_per_atom": 2.5, "centre_eV": -3.37, "lower_mark_eV": -6.3, "upper_mark_eV": -0.5}, "Yb 4f": {"electrons_per_atom": 13.7, "centre_eV": -0.36, "lower_mark_eV": -0.5, "upper_mark_eV": -0.3}, "Cu 3d": {"electrons_per_atom": 9.8, "centre_eV": -3.17, "lower_mark_eV": -4.4, "upper_mark_eV": -2.2}, "Ag 4d": {"electrons_per_atom": 9.8, "centre_eV": -5.13, "lower_mark_eV": -5.8, "upper_mark_eV": -3.4}}, "states_at_the_fermi_level_per_eV_per_atom": 0.71, "mean_states_per_eV_per_atom_in_ranges_from_the_fermi_level": {"−1.5 to 0 eV": 1.79, "−0.3 to 0 eV": 0.91, "0 to 0.3 eV": 0.68, "0 to 1.5 eV": 0.34}, "shares_at_the_fermi_level_percent": {"Yb 4f": 27, "Yb 5d": 26, "Cu 3d": 13, "Ag 4d": 1, "the rest": 33}, "states_at_the_fermi_level_per_eV_per_atom_of_its_element": {"Yb 5d": 1.1, "Yb 4f": 1.15, "Cu 3d": 0.14, "Ag 4d": 0.03}}, "structure": {"cell": {"a": 7.068}, "sites": [["Yb", "4a", 0, 0, 0], ["Cu", "16e", 0.6241, 0.6241, 0.6241], ["Ag", "4c", 0.25, 0.25, 0.25]], "relaxed_in": "r²SCAN", "starting_structure": "a calculated one from the Materials Project"}, "ground_state": {"method": "r²SCAN", "program": "our DFT code", "energy_above_hull_meV_per_atom": 0, "magnetic_order": "none"}, "notes_on_the_results": {"notes": ["Within 1.5 eV of the Fermi level the density of states, per eV and atom and averaged over about 0.1 eV, is highest (10.51) at −0.35 eV. It stays above half of that from −0.47 to −0.28 eV. Within 1.5 eV of the Fermi level it is lowest (0.057) at the upper end of that range.", "The remaining notes are on the crystal's structure and ground state.", "Spin–orbit coupling takes the ground state's density of states at the Fermi level from 0.71 to 1.09 per eV per atom. So large a change may come from a sharp peak, and is then unreliable."]}, "run_times": {"this_property": ["Our DFT code, r²SCAN single point with density of states (6 atoms, 9×9×9 k-mesh, 16×16×16 k-mesh for the density of states): 35 s on 4 vCPUs (AMD EPYC)."]}}